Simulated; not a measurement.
{"formula": "SrMg2Ge", "space_group": "P4/nmm", "property": "orbital make-up of the electronic states", "method": {"name": "r²SCAN, with Löwdin's projections of the states", "program": "our DFT code", "known_error": "In our tests on 61 crystals, our DFT code and VASP agreed within 0.05 eV on a centre and 1 point on a share nine times in ten, but another choice of orbitals often changes a share by 10 to 60% of itself, and typically moves a centre by 0.1 eV, or by 0.3 for an early metal's d and 0.7 for a metal's p."}, "notes": ["Our DFT code projects the states on free atoms' orbitals, made orthogonal by Löwdin's method, and our own script averages over energy, so counts and shares are approximate.", "A shell's centre is the mean energy of the middle 80% of its filled states, over all its element's atoms, and its marks are the means around their 10% and 90% points. Its count includes its share of the bonds, so a formally empty shell has one too.", "Energies are from the Fermi level, and states are counted down to −17 eV. A shell may have gaps between its marks, so its centre is a mean and needn't be a level. Weight in a distant band can pull a mark far out, and the centre too.", "Densities of states are of both spins, and are converged to about 5%, except beside narrow peaks and in dips. Those at the Fermi level are averaged over about 0.1 eV, so beside a steep edge they take in its tail.", "The empty d shell of Sr is projected on for the shares, and not for the counts.", "The d shell of Sr is wide enough to take in part of the neighbours' states, so its weight at the Fermi level can be too high."], "caution": "Some of these results are doubtful; see the notes after them.", "structure": {"origin_choice": 2, "cell": {"a": 4.461, "c": 10.593}, "sites": [["Sr", "2c", 0.25, 0.25, 0.2518], ["Mg", "2a", 0.75, 0.25, 0], ["Mg", "2c", 0.25, 0.25, 0.5731], ["Ge", "2c", 0.25, 0.25, 0.8427]], "relaxed_in": "r²SCAN", "starting_structure": "a calculated one from the Alexandria database"}, "values": {"filled_shells": {"Ge 4s": {"electrons_per_atom": 1.7, "centre_eV": -8.51, "lower_mark_eV": -9.2, "upper_mark_eV": -5.4}, "Ge 4p": {"electrons_per_atom": 4.5, "centre_eV": -2.26, "lower_mark_eV": -4.1, "upper_mark_eV": -0.9}}, "states_at_the_fermi_level_per_eV_per_atom": 0.14, "mean_states_per_eV_per_atom_in_ranges_from_the_fermi_level": {"−1.5 to 0 eV": 0.37, "−0.3 to 0 eV": 0.17, "0 to 0.3 eV": 0.16, "0 to 1.5 eV": 0.48}, "shares_at_the_fermi_level_percent": {"Sr 4d": 37, "Ge 4p": 7, "Ge 4s": 2, "the rest": 54}, "states_at_the_fermi_level_per_eV_per_atom_of_its_element": {"Sr 4d": 0.21, "Ge 4s": 0.011, "Ge 4p": 0.042}}, "ground_state": {"method": "r²SCAN", "program": "our DFT code", "energy_above_hull_meV_per_atom": 79, "magnetic_order": "none"}, "notes_on_the_results": {"notes": ["Within 1.5 eV of the Fermi level the density of states, per eV and atom and averaged over about 0.1 eV, is highest (0.83) at the lower end of that range. Within 1.5 eV of the Fermi level it is lowest (0.14) at the Fermi level.", "The rest of the states lies in shells that aren't named, such as most elements' outer s, or in no orbital, as between the atoms. At the Fermi level it is so large that the named shells are a poor description. Most metals' empty p shells aren't projected on, so their neighbours' counts and shares take in part of that weight."]}, "run_times": {"this_property": ["Our DFT code, r²SCAN single point with density of states, 2 runs (8 atoms, 256 k-points, 1,575-point k-mesh for the density of states): 20 s each on 16 vCPUs (AMD EPYC).", "Of these, the runs added for the analysis of the shells (methods run: r²SCAN) used 5.3 vCPU-minutes.", "Of these, the runs added for the analysis of the Fermi level (methods run: r²SCAN) used 5.3 vCPU-minutes.", "A calculation may also rest on runs that weren't added for it."]}}